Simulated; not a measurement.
{"material": "amorphous SiO₂/largely crystalline HfO₂ with an oxide layer of 75% Ca and 25% Ra", "family": "dipole layers between amorphous silica and largely crystalline hafnia", "design": {"dopant": "Ca", "codopant": "Ra", "share": 25}, "added_cations_1e14_per_cm2": {"Ca": 5.44, "Ra": 1.81}, "method": "Learned potentials made this structure. NEP89 quenched the two films, and PET-MAD relaxed them, and then, with every mass set to 25 u, melted the middle of the stack at 5000 K, held it at 3200 K for 4.5 ps, cooled it to 1400 K in 9 ps and then to 100 K, and relaxed it. r²SCAN at 500 eV (PAW, Γ point, dipole correction) then relaxed it for up to 12 steps, towards 0.12 eV/Å. Atoms tagged 0 stayed where the potentials put them, and those tagged 2 moved as one body. The undoped stacks' and crystalline oxides' values were calculated beforehand in the DFT code, with the same PAW files. A threshold shift is the vacuum step of a blank, which is the same stack with a layer of HfO₂, less this stack's.", "check_against_measurements": "This method missed its check: for six elements, differences between mean shifts were 0.32 V off, where 0.25 was allowed and predicting no change gives 0.44. That supports a large change's direction, and not its size. The other quantities are unchecked. No measured shift was compared for Ca. No measured shift was compared for Ra.", "limits": "There is no silicon channel, gate metal or fixed charge, and the layer was put at the interface by hand. The potentials have no explicit long-range electrostatics. PET-MAD's energies favour large dipoles more than r²SCAN's do, so it probably exaggerates differences between layers. The slab's free faces can set its gap. The melt's height is fixed by an assumed volume for each oxide, which the added thickness mostly repeats.", "note": "This is one small glass. Its step scatters from glass to glass by 0.6 to 1.2 V, depending on the layer, so only the mean of many is a prediction. A state's shares are as the DFT code divides it among the atoms, and another division would give other shares.", "zero_of_the_shifts": "The blank only adds HfO₂ to HfO₂, which should shift nothing, yet its vacuum step lies 0.26 ± 0.05 V from that of the stack with no layer, for an unknown cause. So the zero of these shifts is unsure by about that much, and those from the blank were mostly more negative than the measured ones.", "threshold_shift_of_all_cells_V": {"mean": -1.107, "standard_error": 0.083, "cells": 127, "mean_from_the_stack_with_no_layer": -0.846}, "r2SCAN": {"vacuum_step_hafnia_less_silica_eV": -1.055, "slab_gap_eV": 4.233, "highest_filled_state_shares": {"O": 0.94, "Si": 0.01, "Hf": 0.02, "Ca": 0.02, "Ra": 0.0}, "lowest_empty_state_shares": {"O": 0.6, "Si": 0.03, "Hf": 0.14, "Ca": 0.18, "Ra": 0.05}, "threshold_shift_V": -0.174, "largest_force_left_eV_per_angstrom": 0.085, "dopants": {"Ca": {"effective_coordination_number": 4.87, "oxygen_bond_angstrom": 2.353, "share_of_its_oxygens_on_Si": 0.38, "share_of_its_oxygens_on_Hf": 0.76}, "Ra": {"effective_coordination_number": 7.17, "oxygen_bond_angstrom": 2.906, "share_of_its_oxygens_on_Si": 0.19, "share_of_its_oxygens_on_Hf": 0.88}}, "Si_O_Si_bridges": 44, "oxygens_on_one_Si": 8, "O_O_bonds": 0}, "structure_from_the_learned_potentials": {"cell_angstrom": [10.5, 10.5, 29.0], "elements": "O Si O O Si Si O O O O O Si O Si O Si O O Si O O O O Si Si O Si O Si O Si O O O Si Si O O Si O O O Si O Si O Si Si Si O O O Si Si O O O Si O O O O O O O Si O O O O O O O O O Hf Hf O O O O O O O O Hf O O O O O O O Hf O O O O O O Hf Hf O O O O Hf O Hf Hf O O O Hf Hf O O O O Hf O O O Hf O Hf O O O Hf Hf Hf O Hf O Hf O Hf Hf Hf Hf O O Hf Ca O O Ra Ca Ca O O O Ca Ca Ra O O Ca O", "tags": "1000001100100110001011011011110010101011100100010011000011100010000010102122111222221221122212122111122111111221111212211121222222222211112211111111111111111111", "positions_angstrom": [[8.376, 9.462, 9.652], [5.124, 1.172, 6.246], [5.323, 3.706, 8.584], [8.865, 1.651, 5.949], [7.66, 2.62, 6.468], [10.136, 1.412, 6.919], [8.253, 1.048, 12.606], [3.375, 2.811, 12.159], [8.237, 4.099, 6.216], [4.528, 6.225, 8.59], [0.27, 8.336, 12.204], [8.641, 9.618, 8.076], [7.549, 8.554, 5.224], [6.6, 5.885, 15.05], [1.485, 4.61, 11.836], [0.167, 6.698, 8.61], [8.772, 8.165, 7.374], [3.753, 8.69, 9.051], [2.988, 10.065, 9.481], [9.89, 0.076, 7.798], [9.941, 4.181, 10.208], [5.002, 5.469, 15.221], [0.75, 8.021, 7.814], [9.693, 7.301, 11.573], [1.203, 9.687, 12.047], [2.434, 0.303, 8.11], [7.273, 8.71, 10.571], [8.166, 7.837, 11.61], [2.503, 3.547, 11.06], [3.367, 4.426, 10.014], [5.025, 7.752, 8.635], [9.002, 6.321, 5.406], [7.114, 5.045, 13.808], [10.246, 2.674, 7.948], [9.617, 1.539, 11.991], [6.013, 2.256, 8.781], [6.352, 9.778, 11.354], [3.163, 4.462, 7.187], [10.475, 2.766, 9.562], [2.187, 5.276, 16.433], [6.216, 1.786, 10.293], [3.552, 1.296, 5.866], [1.809, 5.321, 6.885], [5.426, 1.182, 12.694], [9.44, 5.14, 6.434], [1.423, 5.681, 8.438], [2.34, 0.419, 6.5], [10.377, 4.453, 11.76], [8.935, 7.883, 5.766], [7.305, 10.165, 7.352], [1.746, 9.775, 10.508], [9.935, 3.09, 12.589], [4.047, 4.688, 8.579], [1.264, 8.144, 6.265], [5.156, 1.198, 7.884], [0.493, 4.634, 6.164], [6.254, 7.821, 9.694], [5.476, 0.647, 11.181], [9.629, 1.626, 10.365], [9.471, 5.82, 7.912], [0.996, 1.225, 6.094], [10.416, 8.448, 5.361], [9.777, 5.854, 12.333], [2.024, 6.709, 6.018], [6.22, 2.295, 5.756], [6.49, 9.203, 6.303], [7.465, 2.416, 8.072], [5.609, 8.139, 7.159], [10.21, 7.106, 10.065], [2.268, 9.375, 5.978], [1.519, 2.617, 10.089], [5.518, 10.246, 5.569], [4.285, 5.077, 23.726], [0.253, 5.169, 20.099], [6.77, 10.326, 21.958], [8.244, 3.326, 23.345], [9.385, 6.76, 19.67], [5.159, 6.685, 17.939], [1.749, 8.848, 16.299], [1.52, 3.323, 21.959], [4.287, 8.575, 23.722], [6.767, 3.327, 21.962], [9.492, 3.335, 21.758], [4.288, 1.576, 23.722], [0.053, 8.432, 20.036], [5.655, 5.077, 22.252], [4.245, 10.328, 21.765], [8.395, 2.439, 18.323], [8.254, 4.964, 19.567], [1.52, 6.823, 21.961], [1.845, 1.571, 23.773], [9.54, 1.578, 23.711], [0.182, 1.653, 19.98], [0.406, 5.074, 22.244], [10.488, 6.692, 17.907], [7.099, 8.578, 23.773], [1.844, 5.071, 23.774], [7.797, 7.303, 18.598], [10.073, 8.279, 14.863], [5.553, 1.572, 20.084], [6.971, 0.546, 14.139], [0.409, 8.572, 22.242], [4.241, 6.828, 21.767], [5.52, 5.118, 20.107], [8.599, 0.296, 15.352], [5.216, 10.306, 17.984], [6.723, 5.438, 18.329], [3.071, 4.892, 19.461], [10.408, 10.024, 15.74], [0.41, 1.572, 22.241], [7.1, 1.575, 23.772], [0.858, 1.142, 16.598], [3.216, 2.76, 17.741], [1.588, 1.678, 18.412], [4.316, 3.254, 19.566], [1.845, 8.574, 23.773], [2.312, 10.182, 18.763], [6.769, 6.826, 21.963], [1.522, 10.324, 21.956], [1.474, 5.334, 18.307], [0.511, 3.53, 18.11], [6.732, 7.487, 15.257], [9.538, 5.079, 23.718], [9.559, 3.357, 19.576], [9.54, 8.575, 23.714], [8.246, 6.824, 23.346], [4.24, 3.332, 21.767], [9.492, 6.827, 21.757], [7.098, 5.076, 23.776], [2.99, 3.322, 23.351], [8.246, 10.325, 23.343], [5.657, 1.576, 22.251], [9.495, 10.327, 21.757], [2.992, 10.322, 23.349], [6.772, 2.278, 14.938], [3.896, 4.258, 16.365], [3.989, 2.805, 15.097], [4.186, 6.756, 19.669], [2.992, 6.822, 23.351], [5.658, 8.577, 22.251], [4.185, 10.484, 19.649], [5.018, 8.592, 20.13], [3.018, 1.734, 19.953], [1.158, 8.644, 18.212], [5.119, 8.58, 16.456], [4.055, 0.368, 10.437], [7.5, 5.346, 16.425], [8.124, 0.01, 19.262], [3.417, 1.012, 13.749], [5.337, 1.58, 16.637], [5.332, 10.37, 15.082], [0.345, 0.541, 12.451], [5.452, 3.819, 17.781], [8.713, 7.468, 16.421], [1.546, 7.595, 14.458], [9.12, 3.121, 15.711], [2.456, 7.231, 18.79], [9.818, 9.358, 17.494], [5.45, 3.532, 13.394], [2.285, 9.536, 13.226]]}, "structure_after_r2SCAN": {"cell_angstrom": [10.5, 10.5, 29.0], "elements": "O Si O O Si Si O O O O O Si O Si O Si O O Si O O O O Si Si O Si O Si O Si O O O Si Si O O Si O O O Si O Si O Si Si Si O O O Si Si O O O Si O O O O O O O Si O O O O O O O O O Hf Hf O O O O O O O O Hf O O O O O O O Hf O O O O O O Hf Hf O O O O Hf O Hf Hf O O O Hf Hf O O O O Hf O O O Hf O Hf O O O Hf Hf Hf O Hf O Hf O Hf Hf Hf Hf O O Hf Ca O O Ra Ca Ca O O O Ca Ca Ra O O Ca O", "tags": "1000001100100110001011011011110010101011100100010011000011100010000010102122111222221221122212122111122111111221111212211121222222222211112211111111111111111111", "positions_angstrom": [[8.355, 9.481, 9.649], [5.124, 1.172, 6.246], [5.323, 3.706, 8.584], [8.865, 1.651, 5.949], [7.66, 2.62, 6.468], [10.136, 1.412, 6.919], [8.097, 1.1, 12.533], [3.188, 2.859, 12.179], [8.237, 4.099, 6.216], [4.528, 6.225, 8.59], [0.244, 8.298, 12.206], [8.641, 9.618, 8.076], [7.549, 8.554, 5.224], [6.039, 6.174, 14.887], [1.375, 4.675, 11.744], [0.167, 6.698, 8.61], [8.772, 8.165, 7.374], [3.753, 8.69, 9.051], [2.942, 10.042, 9.477], [9.89, 0.076, 7.798], [9.832, 4.186, 10.163], [4.458, 5.668, 15.005], [0.75, 8.021, 7.814], [9.636, 7.307, 11.562], [1.132, 9.688, 12.047], [2.434, 0.303, 8.11], [7.236, 8.741, 10.564], [8.123, 7.872, 11.603], [2.4, 3.586, 11.024], [3.342, 4.41, 9.999], [5.025, 7.752, 8.635], [9.002, 6.321, 5.406], [6.638, 5.404, 13.637], [10.246, 2.674, 7.948], [9.488, 1.539, 11.947], [6.013, 2.256, 8.781], [6.261, 9.795, 11.298], [3.163, 4.462, 7.187], [10.398, 2.77, 9.556], [1.576, 5.712, 16.152], [6.194, 1.776, 10.28], [3.552, 1.296, 5.866], [1.809, 5.321, 6.885], [5.214, 1.235, 12.605], [9.44, 5.14, 6.434], [1.423, 5.681, 8.438], [2.34, 0.419, 6.5], [10.276, 4.464, 11.706], [8.935, 7.883, 5.766], [7.305, 10.165, 7.352], [1.7, 9.749, 10.505], [9.854, 3.095, 12.54], [4.047, 4.688, 8.579], [1.264, 8.144, 6.265], [5.156, 1.198, 7.884], [0.493, 4.634, 6.164], [6.258, 7.818, 9.678], [5.385, 0.66, 11.133], [9.544, 1.628, 10.324], [9.471, 5.82, 7.912], [0.996, 1.225, 6.094], [10.416, 8.448, 5.361], [9.658, 5.844, 12.314], [2.024, 6.709, 6.018], [6.22, 2.295, 5.756], [6.49, 9.203, 6.303], [7.465, 2.416, 8.072], [5.609, 8.139, 7.159], [10.174, 7.097, 10.058], [2.268, 9.375, 5.978], [1.44, 2.642, 10.065], [5.518, 10.246, 5.569], [3.526, 5.404, 23.522], [-0.45, 5.419, 19.891], [6.01, 10.653, 21.755], [7.485, 3.654, 23.142], [8.758, 7.004, 19.442], [4.48, 7.024, 17.736], [1.259, 9.168, 16.215], [0.76, 3.65, 21.756], [3.528, 8.902, 23.519], [6.007, 3.655, 21.759], [8.732, 3.662, 21.554], [3.528, 1.903, 23.519], [-0.66, 8.728, 19.845], [4.895, 5.404, 22.049], [3.485, 10.656, 21.562], [7.475, 2.652, 18.15], [7.529, 5.278, 19.363], [0.76, 7.15, 21.758], [1.086, 1.898, 23.569], [8.78, 1.906, 23.508], [-0.58, 1.966, 19.748], [-0.353, 5.401, 22.041], [9.868, 6.923, 17.71], [6.34, 8.905, 23.57], [1.085, 5.398, 23.571], [7.163, 7.617, 18.372], [9.632, 8.54, 14.709], [4.797, 1.955, 19.915], [6.705, 0.832, 14.066], [-0.35, 8.9, 22.039], [3.482, 7.156, 21.564], [4.829, 5.47, 19.901], [8.257, 0.69, 15.305], [4.592, 10.71, 17.81], [6.042, 5.802, 18.116], [2.323, 5.301, 19.549], [10.013, 10.292, 15.568], [-0.35, 1.9, 22.038], [6.341, 1.903, 23.569], [0.414, 1.49, 16.35], [2.142, 3.622, 17.705], [0.828, 2.047, 18.221], [3.553, 3.671, 19.408], [1.086, 8.902, 23.57], [1.603, 10.513, 18.639], [6.009, 7.153, 21.76], [0.763, 10.651, 21.753], [0.881, 5.494, 18.116], [-0.415, 3.842, 17.846], [6.133, 7.773, 15.122], [8.778, 5.406, 23.515], [8.702, 3.601, 19.322], [8.78, 8.902, 23.51], [7.486, 7.152, 23.143], [3.48, 3.659, 21.564], [8.733, 7.154, 21.554], [6.338, 5.403, 23.572], [2.231, 3.649, 23.148], [7.486, 10.652, 23.14], [4.897, 1.903, 22.048], [8.736, 10.654, 21.554], [2.232, 10.65, 23.145], [6.452, 2.622, 14.704], [3.264, 4.526, 16.148], [3.58, 2.944, 15.135], [3.495, 7.091, 19.478], [2.232, 7.15, 23.148], [4.898, 8.904, 22.047], [3.512, 10.844, 19.426], [4.32, 8.936, 19.928], [2.318, 2.094, 19.626], [0.537, 8.925, 18.096], [4.541, 8.956, 16.316], [3.981, 0.414, 10.371], [6.884, 5.609, 16.269], [7.46, 0.084, 19.136], [3.261, 1.093, 13.81], [5.405, 2.034, 16.698], [5.119, 10.704, 15.08], [0.188, 0.506, 12.404], [4.692, 4.132, 17.625], [8.172, 7.78, 16.212], [1.139, 7.67, 14.594], [8.778, 3.549, 15.387], [1.794, 7.464, 18.549], [9.286, 9.654, 17.287], [5.071, 3.786, 13.33], [2.187, 9.601, 13.242]]}, "run_times": ["melt and quench of 2 cells with the learned potential PET-MAD, 64 runs (160 atoms): 3,443 to 6,582 s each on 4 vCPUs (AMD EPYC, Intel Xeon).", "r²SCAN relaxation, 127 runs (160 atoms): 231 to 2,718 s each on 16 vCPUs (AMD EPYC, Intel Xeon).", "HSE06 single point, 4 runs (160 atoms): 812 to 946 s each on 16 vCPUs (Intel Xeon)."]}